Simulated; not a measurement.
{"material": "amorphous Si₆₄H₃₆ at 1.839 g/cm³", "family": "covalent amorphous films", "design": {"base": "Si", "second": "H", "second_percent": 36, "third": null, "third_percent": 0, "fourth": null, "fourth_percent": 0, "packing": 86}, "nominal_atomic_percent": {"H": 36.0, "Si": 64.0}, "method": "One cell of this glass, which learned potentials quenched from the melt and DFT then relaxed. One cell's values scatter about the glass's. Springs hindered gas molecules from forming while it was hot, and where there is Si they also hinder any O from bonding to C or H. The density is an input. So fast a quench leaves far more dangling bonds than a real film has, and the composition may really crystallise or unmix. VASP then calculated the cells in r²SCAN+rVV10 at one k-point, without spin. A cell counts as relaxed if no force is over 0.15 eV/Å. A learned potential proposes how the ions follow a strain or a field, and directions in which it slides are pinned. That can leave one cell's modulus a fifth too high. The moduli are Voigt's averages, an upper bound. Neighbours are counted within 0.4 Å of the sum of their covalent radii but not across four-membered rings, and their means are over the atoms other than hydrogen. The mean bond length averages each kind of bond's median, and leaves out bonds to hydrogen. The formation energy is from the elements' crystals and molecules, whose runs had their own cutoff and k-meshes, with no correction. The electrons' responses are plain r²SCAN's. The spectrum is of independent electrons on a finer mesh, with the empty bands raised by HSE06's shift. The index is at 633 nm, from ε∞ in a finite field, with that spectrum's dispersion. A defect's absorption can pull a cell's index below √ε∞.", "check_against_measurements": {"summary": "Against measurements on deposited films, at their measured densities, this method's mean error, and its root-mean-square error in a change, were: Young's modulus 15% high and 31% (9 cases, and 4 with no value); index 31% high and 76% (10 cases, and 7 with no value); dielectric constant κ 4% low and 23% (13 cases, and 1 with no value). Over amorphous materials of all sorts, they were 1% high and 2% for 50 bond lengths, and 1% high and 13% for 53 coordination numbers. The index did no better than predicting no change. No formation energy or thermal conductivity was compared.", "properties": {"Young's modulus": {"bar": "missed, with an error in a change of 31%, against a bar of 22% and 143% for predicting no change", "least_change_taken_as_resolved": "37%"}, "dielectric constant κ": {"bar": "missed, with an error in a change of 23%, against a bar of 15% and 40% for predicting no change", "least_change_taken_as_resolved": "27%"}, "mean bond length": {"bar": "missed, with an error in a change of 2.7% among films, against a bar of 2% and 22% for predicting no change", "least_change_taken_as_resolved": "4%"}, "mean coordination number": {"bar": "missed, with an error in a change of 13% (15% among films), against a bar of 10% and 69% for predicting no change", "least_change_taken_as_resolved": "17%"}}, "failed": {"refractive index": "an error in a change of 76%, against a bar of 3.5% and 18% for predicting no change"}}, "atoms_in_the_cell": {"H": 48, "Si": 85}, "density_g_per_cm3": 1.839, "youngs_modulus_gpa": 50.719, "mean_coordination": 4.0, "mean_bond_length_angstrom": 2.343, "formation_energy_ev_per_atom": 0.162, "pressure_gpa": 0.877, "static_dielectric_constant": 8.941, "refractive_index": 3.085, "bulk_modulus_gpa": 32.759, "shear_modulus_gpa": 20.419, "electronic_dielectric_constant": 7.944, "hse06_gap_between_levels_at_gamma_ev": 0.951, "failures": [], "structure_from_the_learned_potential": {"cubic_cell_side_angstrom": 13.004, "positions_angstrom": {"H": [[7.391, 9.053, 10.514], [1.687, 10.126, 8.49], [3.574, 0.672, 12.401], [3.829, 2.563, 3.296], [4.756, 1.176, 1.416], [8.798, 4.674, 4.124], [1.089, 1.306, 5.889], [6.537, 5.364, 5.161], [10.771, 8.804, 8.376], [5.742, 3.33, 11.161], [7.439, 7.748, 3.312], [7.488, 1.061, 6.304], [4.696, 6.281, 1.029], [9.304, 10.561, 1.742], [6.841, 0.909, 11.964], [5.28, 11.889, 9.648], [4.255, 3.05, 7.863], [5.454, 9.661, 12.012], [3.988, 4.973, 10.484], [4.529, 1.913, 9.955], [3.056, 7.819, 9.851], [4.296, 11.209, 5.024], [4.051, 12.86, 6.677], [4.597, 7.935, 7.081], [4.12, 10.097, 8.597], [2.398, 4.997, 5.422], [5.915, 10.695, 6.681], [11.538, 11.253, 1.235], [7.965, 9.68, 3.986], [7.005, 5.232, 7.028], [3.104, 12.167, 2.059], [3.603, 0.991, 5.064], [7.084, 8.882, 7.763], [7.453, 2.077, 8.465], [7.412, 11.846, 11.308], [4.79, 3.82, 5.573], [5.611, 12.342, 4.09], [4.794, 7.429, 3.162], [7.39, 9.498, 0.717], [5.684, 7.879, 0.634], [1.822, 3.315, 6.936], [7.647, 12.021, 2.823], [7.477, 2.8, 4.741], [5.589, 6.63, 9.426], [9.09, 6.941, 4.711], [7.7, 0.069, 7.958], [3.974, 2.266, 0.047], [5.135, 11.575, 0.387]], "Si": [[1.016, 11.166, 5.671], [5.321, 4.77, 4.56], [2.856, 1.978, 4.253], [1.797, 3.631, 5.488], [1.524, 6.14, 11.94], [1.945, 6.4, 2.941], [11.495, 5.65, 1.333], [11.021, 2.142, 1.38], [5.111, 4.887, 0.736], [3.299, 3.558, 0.246], [3.915, 11.393, 9.297], [9.677, 0.5, 0.393], [10.17, 10.353, 11.537], [12.137, 0.15, 10.241], [0.372, 8.952, 0.444], [1.351, 3.129, 1.518], [4.439, 10.39, 12.819], [3.606, 2.095, 8.8], [0.409, 6.644, 8.548], [11.133, 6.8, 9.33], [7.252, 10.192, 7.077], [1.299, 7.671, 6.6], [12.764, 2.785, 12.923], [7.827, 7.79, 11.181], [9.667, 2.976, 10.513], [12.162, 10.837, 10.478], [3.542, 8.072, 6.032], [1.115, 1.261, 2.909], [3.979, 6.628, 4.153], [7.889, 1.384, 4.916], [0.286, 4.855, 2.691], [0.705, 9.742, 7.431], [11.613, 8.414, 4.08], [2.783, 4.411, 11.166], [0.496, 10.608, 2.136], [11.52, 4.321, 6.744], [10.041, 6.213, 7.36], [6.12, 3.846, 2.561], [11.344, 4.65, 10.288], [8.406, 11.809, 8.28], [8.694, 9.909, 5.264], [12.241, 10.7, 4.147], [12.616, 3.863, 4.687], [11.347, 7.84, 0.12], [6.841, 6.048, 9.996], [12.488, 5.034, 12.27], [3.711, 8.878, 1.439], [6.755, 0.027, 3.444], [2.262, 9.51, 3.192], [10.178, 1.029, 4.971], [8.034, 5.171, 8.093], [10.582, 11.784, 7.399], [7.156, 8.058, 0.407], [6.373, 4.548, 11.742], [11.891, 1.89, 3.571], [8.388, 3.588, 12.345], [0.715, 1.47, 11.25], [1.658, 2.988, 9.72], [0.978, 0.165, 6.842], [2.085, 7.381, 0.826], [6.095, 1.589, 1.889], [2.23, 0.051, 12.305], [10.316, 11.667, 5.103], [8.695, 11.877, 10.554], [0.004, 4.326, 8.645], [3.129, 0.044, 7.833], [1.619, 7.686, 10.236], [10.14, 8.031, 11.14], [0.97, 9.669, 11.303], [11.642, 10.019, 8.381], [0.825, 7.849, 4.303], [10.136, 11.241, 0.716], [9.898, 7.83, 5.588], [8.673, 2.93, 8.421], [1.738, 12.497, 1.538], [9.751, 4.082, 1.167], [8.185, 7.042, 2.238], [7.588, 1.512, 0.1], [10.081, 0.728, 11.108], [10.434, 7.683, 2.18], [11.938, 0.571, 7.978], [2.799, 11.066, 11.309], [8.242, 4.76, 2.745], [3.153, 10.27, 5.144], [10.501, 2.211, 7.041]]}}, "structure_relaxed_by_dft": {"cubic_cell_side_angstrom": 13.004, "positions_angstrom": {"H": [[7.454, 9.007, 10.411], [1.672, 10.157, 8.518], [3.568, 0.707, 12.378], [3.759, 2.716, 3.291], [4.73, 1.159, 1.412], [8.794, 4.7, 4.14], [1.031, 1.276, 5.8], [6.546, 5.316, 5.166], [10.737, 8.843, 8.32], [5.73, 3.306, 11.208], [7.404, 7.802, 3.245], [7.512, 1.05, 6.287], [4.709, 6.314, 1.104], [9.229, 10.562, 1.715], [6.86, 0.941, 11.945], [5.222, 11.959, 9.631], [4.242, 3.122, 7.924], [5.356, 9.628, 11.929], [3.964, 4.981, 10.506], [4.491, 1.885, 9.978], [3.067, 7.84, 9.891], [4.279, 11.223, 5.187], [4.077, 12.928, 6.656], [4.591, 7.952, 7.123], [4.072, 10.14, 8.572], [2.327, 4.988, 5.567], [5.928, 10.575, 6.756], [11.489, 11.262, 1.26], [7.957, 9.676, 3.972], [6.966, 5.222, 7.018], [3.127, 12.204, 2.02], [3.66, 1.057, 5.015], [7.221, 8.796, 7.794], [7.468, 2.029, 8.487], [7.382, 11.859, 11.281], [4.881, 3.635, 5.6], [5.59, 12.353, 4.112], [4.971, 7.248, 3.366], [7.397, 9.477, 0.617], [5.748, 7.769, 0.368], [1.757, 3.192, 6.981], [7.62, 11.986, 2.826], [7.498, 2.814, 4.718], [5.602, 6.632, 9.42], [9.071, 6.95, 4.655], [7.686, 0.013, 7.892], [4.01, 2.291, 0.057], [5.129, 11.55, 0.311]], "Si": [[1.018, 11.138, 5.651], [5.317, 4.673, 4.622], [2.845, 2.033, 4.248], [1.748, 3.609, 5.557], [1.533, 6.191, 12.004], [1.978, 6.381, 2.96], [11.497, 5.661, 1.401], [11.013, 2.157, 1.388], [5.089, 4.916, 0.766], [3.29, 3.561, 0.253], [3.86, 11.439, 9.274], [9.666, 0.514, 0.393], [10.149, 10.354, 11.536], [12.132, 0.158, 10.238], [0.401, 8.959, 0.462], [1.334, 3.114, 1.508], [4.383, 10.351, 12.812], [3.586, 2.117, 8.811], [0.429, 6.649, 8.553], [11.148, 6.825, 9.295], [7.3, 10.112, 7.097], [1.307, 7.672, 6.602], [12.729, 2.828, 12.921], [7.899, 7.755, 11.101], [9.666, 3.002, 10.525], [12.139, 10.842, 10.48], [3.55, 8.064, 6.056], [1.113, 1.257, 2.921], [3.989, 6.537, 4.244], [7.892, 1.39, 4.891], [0.314, 4.841, 2.718], [0.721, 9.743, 7.438], [11.652, 8.401, 4.068], [2.75, 4.437, 11.191], [0.512, 10.63, 2.136], [11.51, 4.338, 6.77], [10.015, 6.222, 7.349], [6.098, 3.833, 2.574], [11.341, 4.676, 10.304], [8.432, 11.785, 8.258], [8.708, 9.893, 5.242], [12.24, 10.697, 4.127], [12.586, 3.866, 4.705], [11.365, 7.878, 0.115], [6.838, 6.009, 9.99], [12.477, 5.106, 12.285], [3.92, 8.814, 1.517], [6.741, 0.011, 3.443], [2.323, 9.556, 3.119], [10.181, 1.028, 4.966], [8.008, 5.143, 8.075], [10.599, 11.793, 7.366], [7.205, 8.029, 0.3], [6.345, 4.549, 11.768], [11.898, 1.893, 3.574], [8.381, 3.617, 12.367], [0.69, 1.502, 11.26], [1.64, 3.002, 9.737], [0.977, 0.156, 6.785], [2.157, 7.445, 0.876], [6.069, 1.58, 1.894], [2.221, 0.087, 12.305], [10.311, 11.662, 5.071], [8.677, 11.887, 10.544], [0.002, 4.344, 8.679], [3.119, 0.089, 7.787], [1.62, 7.706, 10.255], [10.193, 8.024, 11.11], [0.949, 9.685, 11.307], [11.645, 10.031, 8.363], [0.89, 7.888, 4.276], [10.099, 11.245, 0.716], [9.903, 7.818, 5.545], [8.669, 2.911, 8.424], [1.743, 12.513, 1.531], [9.748, 4.099, 1.198], [8.155, 7.048, 2.202], [7.575, 1.532, 0.111], [10.069, 0.738, 11.099], [10.423, 7.676, 2.177], [11.952, 0.577, 7.97], [2.771, 11.097, 11.303], [8.216, 4.772, 2.762], [3.156, 10.252, 5.128], [10.511, 2.209, 7.047]]}}, "run_times": ["melt and quenches on learned NEPs in LAMMPS, and an anneal on PET-MAD-S 1.6, 6 runs (133 to 134 atoms): 4,980 to 7,596 s each on 4 vCPUs (AMD EPYC).", "r²SCAN+rVV10 relaxation in VASP, 6 runs (133 to 134 atoms): 266 to 531 s each on 16 vCPUs (AMD EPYC, Intel Xeon).", "r²SCAN response to a field in VASP, 3 runs (133 to 134 atoms): 1,131 to 1,283 s each on 16 vCPUs (AMD EPYC).", "r²SCAN+rVV10 force constants in VASP, 3 runs (133 to 134 atoms): 343 to 881 s each on 16 vCPUs (AMD EPYC, Intel Xeon).", "r²SCAN+rVV10 elastic constants in VASP, 6 runs (133 to 134 atoms): 527 to 1,248 s each on 16 vCPUs (AMD EPYC, Intel Xeon).", "HSE06 levels in VASP, 4 runs (133 to 134 atoms): 91 to 101 s each on 16 vCPUs (AMD EPYC, Intel Xeon).", "r²SCAN optical spectrum in VASP, 4 runs (133 to 134 atoms): 318 to 382 s each on 16 vCPUs (AMD EPYC, Intel Xeon).", "r²SCAN response to a field in VASP, with no result: 62 s on 16 vCPUs (AMD EPYC)."]}